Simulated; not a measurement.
{"formula": "Mg2C3", "space_group": "Pnnm", "property": "point defect", "of": {"defect": "P on C's site", "site": ["C", "4g", 0.207, 0.8827, 0]}, "method": {"name": "HSE06 supercell at one k-point, with the atoms held where r²SCAN left them after a search in PBEsol, and corrected for its size", "program": "VASP 6.6.1, with our DFT code for the band gap and the permittivities, and pydefect 0.10.1 for the correction", "known_error": "Twenty donors' levels were 0.13 eV from measured ones on average, but the eight deeper than 0.1 eV were 0.3 off and the worst 1.2."}, "notes": ["Charges from +1 to −1 were calculated, in a supercell of 80 atoms whose images lie 10.5 Å apart. There, at one mean-value k-point, away from Γ, VASP relaxed eleven defect structures with PBEsol, and then, with r²SCAN, the best at each charge that the defect held. A relaxation stops, often at its first step in the second functional, once it is predicted to gain under 4 meV more in the first or 8 meV in the second, and that gain is counted. One that runs out of steps may have up to 50 meV left. The size correction (after Kumagai and Oba) uses a static permittivity of 6.7 to 14.2 by axis. Of two sites it is on the one that is lowest at a charge of +1, by 1.94 eV in PBEsol. Its other charges were started only there, and on another site its levels may differ.", "Only the nearest neighbours are listed, so longer bonds may be left out.", "The remaining notes are on the crystal's structure and ground state.", "The gap in r²SCAN is typically 20 to 30% too narrow, by our tests."], "caution": "Some of these results are doubtful; see the notes after them.", "structure": {"cell": {"a": 5.264, "b": 6.401, "c": 3.718}, "sites": [["Mg", "4g", 0.3917, 0.2089, 0], ["C", "2a", 0, 0, 0], ["C", "4g", 0.207, 0.8827, 0]], "relaxed_in": "r²SCAN", "starting_structure": "a calculated one from the Materials Project"}, "values": {"host_band_gap_eV": 2.42, "stable_charges": null, "transition_levels": [{"charges": "+1/0", "above_valence_band_eV": null, "below_conduction_band_eV": null}, {"charges": "0/-1", "above_valence_band_eV": null, "below_conduction_band_eV": null}]}, "ground_state": {"method": "r²SCAN", "program": "our DFT code", "energy_above_hull_meV_per_atom": 59, "magnetic_order": "none"}, "notes_on_the_results": {"notes": ["VASP then ran HSE06 on four of the defect's structures and on the perfect cell, with the atoms held. Those are the states that were stable in r²SCAN or might become so, and the hybrid hasn't tested any other charge. The valence-band top is the perfect cell's highest level, moved by r²SCAN's step from its k-point to the true top, and the gap of 2.4 eV is HSE06's by our DFT code.", "As the Fermi level rises through the gap, the defect's charge seems to go from +1 to 0, then −1. (+1/0) isn't settled: at a charge of 0, the study in r²SCAN, with self-interaction taken out, traps its electron, and the hybrid binds it less than that study does, and by under 0.6 eV if at all, on a structure from that study. Whatever that state's energy, the charges +1 and −1 cross 1.94 eV above the valence-band top and 0.48 eV below the conduction-band bottom, so the donor level is at least that deep. (0/−1) isn't settled: at a charge of 0, the study in r²SCAN, with self-interaction taken out, traps its electron, and the hybrid binds it less than that study does, and by under 0.6 eV if at all, on a structure from that study. The charge of −1 may not be stable at all, since the state at a charge of 0 may lie lower.", "Counting from the valence-band top, the study from r²SCAN's energies, in the same gap, has (+1/0) at 1.40 eV. That study's energy at a charge of 0 isn't plain r²SCAN's, whose self-interaction tends to spread a carrier. The trapped electron's energy is taken from its orbital, as calculated in the same structure without that carrier. Not all of that study's levels are settled.", "At a charge of +1, it has 1 C at 1.70 Å, where C had 1 C at 1.32 Å. At a charge of −1, it has 1 C at 1.92 Å, where C had 1 C at 1.32 Å, and one C atom has moved 0.7 Å away from the defect's site.", "At a charge of +1, HSE06 leaves a force of 0.7 eV/Å, net of any in the perfect cell, on an atom, so that state might gain up to some tenths of an eV by relaxing. With self-interaction taken out, the study in r²SCAN traps an electron 1.02 eV from the conduction-band bottom, at a charge of 0. Methods can differ by half an eV or more on such a carrier, even on one structure.", "These further numbers aren't settled. A state at a charge of 0 isn't counted, since a carrier is bound less than in r²SCAN with its self-interaction taken out. If it is counted, then by HSE06's own states, at +1, 0 and −1, (+1/0) lies 0.53 eV below the conduction-band bottom, and (0/−1) lies 0.43 eV below the conduction-band bottom.", "No starting structure put a second electron into the first one's distortion, so a state with two may lie lower than any here, which would deepen its level or add one.", "HSE06 often makes so wide a gap too narrow, by a few tenths of an eV or, in the widest, by over 2 eV, so levels may lie further from one edge or both than is given, and one just inside the true gap may be missed."]}, "run_times": {"this_property": ["Our DFT code, r²SCAN single point (10 atoms, 72 k-points): 3 s on 4 vCPUs (AMD EPYC 9R45).", "Our DFT code, HSE06 single point with band energies (10 atoms, 90 k-points, bands at 3 k-points): 19 s on 16 vCPUs (AMD EPYC).", "Our DFT code, r²SCAN single point with band energies (10 atoms, 192 k-points, bands at 4 k-points): 8 s on 4 vCPUs (Intel Xeon Platinum 8259CL).", "Our DFT code, r²SCAN DFPT Γ-point phonons, permittivity and Born charges with their ground state (10 atoms, 120 k-points, further k-points of its own for the field's response): 36 s on 4 vCPUs (AMD EPYC).", "pydefect, finite-size charge corrections, 18 runs: 2 to 4 s each on 4 vCPUs (AMD EPYC), summing to 44 s.", "Its runs, timed or not, include those on the perfect crystal, and the semilocal search for the defect's structures."]}}